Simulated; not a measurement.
{"formula": "CsAgCl2", "space_group": "P4/nmm", "property": "infrared spectrum", "method": {"name": "r²SCAN+rVV10, from the harmonic vibrations at Γ and the Born charges, with the response to a field in r²SCAN", "program": "dft", "known_error": "In our tests of r²SCAN on 200 measured infrared and Raman lines of 41 crystals, half of the frequencies were within 1.6% and nine in ten within 7%, soft ones worst, but no intensity was compared with a measurement."}, "notes": ["By symmetry, the optical modes are 3A1g + B1g + 4Eg, seen in Raman spectra alone; and 3A2u + 3Eu, seen in infrared spectra alone.", "Only a few kinds of bond are examined in naming a mode's motion, so it may also stretch others.", "The lines are at their harmonic, transverse frequencies. Stability away from Γ wasn't calculated. Intensities are areas, averaged over directions and for a mole of the formula as it's written. A relative one has the largest as 100, and is null where symmetry forbids the line. Brackets give the direction of the field that is absorbed. Only the main shares of the kinetic energy are given.", "The remaining notes are on the crystal's structure and ground state.", "r²SCAN+rVV10 puts Cu's and Ag's filled d levels too high, so such a compound's gap is typically 1 to 2 eV too narrow, and can close."], "caution": "Some of these results are doubtful; see the notes after them.", "structure": {"origin_choice": 2, "cell": {"a": 5.001, "c": 9.742}, "sites": [["Cs", "2c", 0.25, 0.25, 0.2917], ["Ag", "2c", 0.25, 0.25, 0.8976], ["Cl", "2a", 0.75, 0.25, 0], ["Cl", "2c", 0.25, 0.25, 0.6408]], "relaxed_in": "r²SCAN+rVV10", "starting_structure": "a calculated one from the Materials Project"}, "values": {"infrared_active_lines": 6, "strongest_line_cm-1": 148, "its_intensity_km_per_mol": 119, "total_intensity_km_per_mol": 338, "highest_polar_longitudinal_frequency_cm-1": 242, "lines": [{"frequency_cm-1": 31, "symmetry": "Eg", "relative_intensity": null, "raman_active": true, "kinetic_energy": "Cs 79%, Cl 19%"}, {"frequency_cm-1": 37, "symmetry": "Eu (⊥ c)", "relative_intensity": 0, "raman_active": false, "kinetic_energy": "Ag 47%, Cs 32%, Cl 21%"}, {"frequency_cm-1": 54, "symmetry": "Eg", "relative_intensity": null, "raman_active": true, "kinetic_energy": "Ag 92%"}, {"frequency_cm-1": 60, "symmetry": "A1g", "relative_intensity": null, "raman_active": true, "kinetic_energy": "Cs 64%, Ag 31%"}, {"frequency_cm-1": 73, "symmetry": "A2u (∥ c)", "relative_intensity": 15, "raman_active": false, "kinetic_energy": "Cs 57%, Ag 30%"}, {"frequency_cm-1": 76, "symmetry": "B1g", "relative_intensity": null, "raman_active": true, "kinetic_energy": "Cl 100%"}, {"frequency_cm-1": 81, "symmetry": "Eu (⊥ c)", "relative_intensity": 94, "raman_active": false, "kinetic_energy": "Cl 75%, Cs 25%"}, {"frequency_cm-1": 82, "symmetry": "A1g", "relative_intensity": null, "raman_active": true, "kinetic_energy": "Ag 54%, Cs 36%"}, {"frequency_cm-1": 85, "symmetry": "Eg", "relative_intensity": null, "raman_active": true, "kinetic_energy": "Cl 78%, Cs 20%"}, {"frequency_cm-1": 135, "symmetry": "A2u (∥ c)", "relative_intensity": 31, "raman_active": false, "kinetic_energy": "Cl 75%, Ag 25%", "motion": "stretches Ag–Cl"}, {"frequency_cm-1": 148, "symmetry": "Eu (⊥ c)", "relative_intensity": 100, "raman_active": false, "kinetic_energy": "Cl 81%, Ag 19%", "motion": "stretches Ag–Cl"}, {"frequency_cm-1": 216, "symmetry": "Eg", "relative_intensity": null, "raman_active": true, "kinetic_energy": "Cl 94%", "motion": "stretches Ag–Cl"}, {"frequency_cm-1": 222, "symmetry": "A2u (∥ c)", "relative_intensity": 45, "raman_active": false, "kinetic_energy": "Cl 90%", "motion": "stretches Ag–Cl"}, {"frequency_cm-1": 231, "symmetry": "A1g", "relative_intensity": null, "raman_active": true, "kinetic_energy": "Cl 85%", "motion": "stretches Ag–Cl"}]}, "ground_state": {"method": "r²SCAN+rVV10", "program": "dft", "energy_above_hull_meV_per_atom": 0, "magnetic_order": "none"}, "notes_on_the_results": {"notes": ["The second strongest line, at 81 cm⁻¹, is 94% as strong as the strongest, so a small error could make them change places.", "The Born charges, as means over directions and each element's atoms, are 1.31 for Cs, 1.16 for Ag and −1.24 for Cl. A line's dipole needn't follow from the mean Born charges, since their principal values run from −1.51 to −0.90 for Cl."]}, "run_times": {"this_property": ["r²SCAN+rVV10 finite-difference Γ-point phonons with their ground state (8 atoms, 75 k-points): 19 s on 16 vCPUs (AMD EPYC).", "r²SCAN DFPT permittivity and Born charges with their ground state (8 atoms, 75 k-points, further k-points of its own for the field's response): 10 s on 16 vCPUs (AMD EPYC).", "Together these used 7.7 vCPU-minutes."]}}